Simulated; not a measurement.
{"series": "Zn(dmap)* (dmap is 1-dimethylamino-2-propoxide, C5H12NO), on the clean faces of conductors", "what_changes": "the face", "about": "These values are gathered from the members' own records, and the series may have further members that aren't given here. A pair of members is compared in the methods that have both. The methods disagree on it if two put it in opposite orders, each by more than any stated margin, and it's otherwise too close to tell if one is within that margin. Signs are counted likewise. A percentage is null where the mean size is within the margin. Agreement between methods doesn't show that they're right.", "quantities": [{"quantity": "the energy of Zn(solid) + 5 CH4(g) + H2O(g) + NH3(g) → Zn(dmap)* + 6.5 H2(g), in eV", "methods_and_checks": ["Plane-wave PAW DFT. rev-vdW-DF2 made the structures and vibrations, from starts that learned potentials proposed, and r²SCAN+rVV10, optB88-vdW and RPBE are single points on those structures. optB88-vdW is close kin to rev-vdW-DF2, so their agreement shows little, and RPBE has no dispersion, so it binds large fragments too weakly. A star marks what is adsorbed. Each fragment is alone in its cell on a clean face, where a film that grows is crowded and rough. Energies are electronic, with no zero-point energy unless they say so. Against 9 binding energies of H, O and small molecules on Ru, Rh and Ir, derived from measurements, the mean absolute error was 0.33 eV (29% of the mean size) in rev-vdW-DF2, 0.49 (43%) in r²SCAN+rVV10, 0.33 (29%) in optB88-vdW and 0.29 (25%) in RPBE. In rev-vdW-DF2, all of them were too strong. RPBE's error is mostly that of NH₃ and two alkanes, which it binds too weakly or not at all. In rev-vdW-DF2, 7 differences between them of over 0.2 eV (0.61 on average) were 25% off, and 100% had the right sign. So rev-vdW-DF2 missed our pass mark (0.2 eV and 25%, with differences under 50% off and 85% right in sign). Trends between faces are barely tested. No measured case had a halogen, a precursor or a large ligand, or was on Mo or a compound. In all 26 whole reactions that were checked against tabulated enthalpies (of metal halides, carbonyls and RuO₄), all four methods put the way from the gaseous precursor to the film too far uphill, by a mean 1.6 to 1.9 eV a molecule (47% to 57% of the mean size). Their spread doesn't show this error, and how it's shared among the steps is unknown."], "members": [{"member": "Cu(111)", "rev-vdW-DF2": 3.33, "r²SCAN+rVV10": 3.62, "optB88-vdW": 3.11, "RPBE": 5.55}, {"member": "Ni(111)", "rev-vdW-DF2": 2.78, "r²SCAN+rVV10": 2.99, "optB88-vdW": 2.59, "RPBE": 5.41}], "agreement": {"margin": 0.05, "all methods but RPBE": {"on_each_member's_sign": {"agree": 2, "disagree": 0}, "on_each_pair's_order": {"agree": 1, "disagree": 0}}, "all methods": {"on_each_member's_sign": {"agree": 2, "disagree": 0}, "on_each_pair's_order": {"agree": 1, "disagree": 0}}, "r²SCAN+rVV10 against rev-vdW-DF2": {"on_each_member's_sign": {"agree": 2, "disagree": 0}, "on_each_pair's_order": {"agree": 1, "disagree": 0}, "mean_difference": 0.25, "mean_absolute_difference_as_percent_of_the_mean_size": 8.2, "mean_absolute_difference_in_changes_between_members_as_percent_of_their_mean_size": 14.5}, "optB88-vdW against rev-vdW-DF2": {"on_each_member's_sign": {"agree": 2, "disagree": 0}, "on_each_pair's_order": {"agree": 1, "disagree": 0}, "mean_difference": -0.205, "mean_absolute_difference_as_percent_of_the_mean_size": 6.7, "mean_absolute_difference_in_changes_between_members_as_percent_of_their_mean_size": 5.5}, "RPBE against rev-vdW-DF2": {"on_each_member's_sign": {"agree": 2, "disagree": 0}, "on_each_pair's_order": {"agree": 1, "disagree": 0}, "mean_difference": 2.42, "mean_absolute_difference_as_percent_of_the_mean_size": 79.4, "mean_absolute_difference_in_changes_between_members_as_percent_of_their_mean_size": 74.5}}}]}